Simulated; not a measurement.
{"formula": "Ge7Si25", "space_group": "P1", "property": "point defect", "of": {"defect": "Ga on Ge's site", "site": ["Ge", "1a", 0.9951, 0.9949, 0.2534]}, "method": {"name": "r²SCAN supercell at one k-point, searched from several starting structures in PBEsol, corrected for its size, and set against HSE06's band edges", "program": "VASP 6.6.1, with our DFT code for the band edges and the permittivity, and pydefect 0.10.1 for the correction", "known_error": "Twenty-four acceptors' levels were 0.26 eV from measured ones on average, and mostly too deep; formation energies were 0.5 eV off for Schottky and Frenkel pairs, nearly all in halides, and a like calculation of neutral oxygen vacancies was 0.8 eV off."}, "notes": ["Only the nearest neighbours are listed, so longer bonds may be left out."], "values": {"host_band_gap_eV": 1.06, "stable_charges": [0, -1], "transition_levels": [{"charges": "0/-1", "above_valence_band_eV": 0.03, "below_conduction_band_eV": 1.03, "kind": "shallow acceptor"}], "formation_energy_with_fermi_level_at_valence_band_top_eV": {"0": 0.78, "-1": 0.81}, "formation_energy_with_fermi_level_in_mid_gap_eV": 0.28, "growth_for_these_energies": {"favours_the_defect": "most", "chemical_potentials_from_elements_at_0_K_eV": {"Ga": 0.0, "Ge": 0.0}, "in_equilibrium_with": ["the phases into which the crystal would decompose, in its place", "elemental Ga", "elemental Si"]}}, "structure": {"cell": {"a": 6.721, "b": 6.722, "c": 15.523, "alpha": 90, "beta": 90, "gamma": 70.53}, "sites": [["Ge", "1a", 0, 0, 0], ["Ge", "1a", 0.0003, 0.5004, 0.1248], ["Ge", "1a", 0.3725, 0.873, 0.7513], ["Ge", "1a", 0.3789, 0.8723, 0.2521], ["Ge", "1a", 0.8712, 0.3775, 0.2544], ["Ge", "1a", 0.8729, 0.3722, 0.751], ["Ge", "1a", 0.9951, 0.9949, 0.2534], ["Si", "1a", -0.0001, 0.4999, 0.3804], ["Si", "1a", -0.0005, 0.4994, 0.625], ["Si", "1a", -0.0003, 0.4998, 0.8767], ["Si", "1a", 0.3733, 0.3736, 0.3782], ["Si", "1a", 0.373, 0.3732, 0.6259], ["Si", "1a", 0.3732, 0.3735, 0.8771], ["Si", "1a", 0.3729, 0.8734, 0.5022], ["Si", "1a", 0.3786, 0.8727, 0.0012], ["Si", "1a", 0.3792, 0.3729, 0.1258], ["Si", "1a", 0.4953, 0.4953, 0.2525], ["Si", "1a", 0.4949, 0.4948, 0.7514], ["Si", "1a", 0.5003, 0.0002, 0.1249], ["Si", "1a", 0.4998, -0.0002, 0.3795], ["Si", "1a", 0.4995, -0.0004, 0.625], ["Si", "1a", 0.4999, -0.0003, 0.8775], ["Si", "1a", 0.5, 0.4998, 0.0009], ["Si", "1a", 0.4995, 0.4995, 0.5021], ["Si", "1a", 0.8705, 0.8768, 0.1257], ["Si", "1a", 0.8716, 0.3773, 0.9991], ["Si", "1a", 0.8722, 0.8719, 0.3808], ["Si", "1a", 0.8722, 0.8718, 0.8747], ["Si", "1a", 0.8733, 0.3726, 0.5026], ["Si", "1a", 0.8728, 0.8726, 0.6259], ["Si", "1a", 0.9948, 0.9947, 0.7506], ["Si", "1a", 0.9995, 0.9994, 0.503]], "relaxed_in": "r²SCAN", "starting_structure": "a calculated one from the Open Quantum Materials Database"}, "ground_state": {"method": "r²SCAN", "program": "our DFT code", "energy_above_hull_meV_per_atom": 6, "magnetic_order": "none"}, "notes_on_the_results": {"notes": ["Charges from +1 to −1 were calculated, in a supercell of 96 atoms whose images lie 11.0 Å apart. There, at one mean-value k-point, away from Γ, VASP relaxed eight defect structures with PBEsol, and then, with r²SCAN, the best at each charge that the defect held. A relaxation stops, often at its first step in the second functional, once it is predicted to gain under 4 meV more in the first or 8 meV in the second, and that gain is counted. One that runs out of steps may have up to 50 meV left. The size correction (after Kumagai and Oba) uses a static permittivity of 12.3. Of three sites it is on the one that is lowest at a charge of −1, by 0.02 and 0.07 eV in PBEsol. Its other charges were started only there, and on another site its levels may differ. Of the seven sites that Ge has, only three were calculated.", "Aligned by the mean electrostatic potential, HSE06's valence-band top lies 0.23 eV below r²SCAN's, and its conduction-band bottom 0.11 eV above r²SCAN's, whose gap is 0.72 eV with the supercell's settings. Unless it is said below, a deep level stays put while those edges move, so its depth changes by that edge's shift.", "The level (0/−1) is shallow: no deeper state of its hole was found by a search that began in PBEsol, and a hydrogen-like model with a calculated band mass of 0.32 free-electron masses binds it by roughly 0.029 eV.", "At a charge of −1, it has 2 Si at 2.38 Å and 2 Ge at 2.41 Å, where Ge had 2 Si at 2.39 Å and 2 Ge at 2.43 Å.", "These energies put the crystal 6 meV per atom above its competing phases of other formulas, which is within the functional's error, so it is taken as level with them, which narrows the chemical potentials' range or fixes them.", "With the Fermi level less than 0.25 eV below the conduction-band bottom its energy is below zero, so it would form until it had pushed the Fermi level back.", "The remaining notes are on the crystal's structure and ground state.", "At its size, the gap in r²SCAN is typically 20 to 40% too narrow, by our tests, and can be under half the real one."]}, "run_times": {"this_property": ["Our DFT code, r²SCAN single point (32 atoms, 18 k-points): 12 s on 16 vCPUs (AMD EPYC).", "Our DFT code, HSE06 single point with band energies (32 atoms, 18 k-points, bands at 4 k-points): 5.1 min on 32 vCPUs (AMD EPYC).", "Our DFT code, r²SCAN single point with band energies (32 atoms, 40 k-points, bands at 4 k-points): 24 s on 16 vCPUs (AMD EPYC).", "Our DFT code, r²SCAN DFPT Γ-point phonons, permittivity and Born charges with their ground state (32 atoms, 32 k-points, 147-point k-mesh for the density and further k-points of its own for the field's response): 22 min on 16 vCPUs (AMD EPYC).", "pydefect, finite-size charge corrections, 7 runs: 1 to 4 s each on 4 vCPUs (AMD EPYC), summing to 19 s.", "Its runs, timed or not, include those on the perfect crystal, and any on an element, but not those behind its hull of competing phases."]}}